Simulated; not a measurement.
{"formula": "CuMgAs2O7", "space_group": "P2_1/c", "property": "refractive index and optical absorption", "method": {"name": "r²SCAN by independent particles, moved to HSE06's gap, without excitons, local fields, phonons or spin–orbit coupling", "program": "dft", "known_error": "We have no test on magnets, and in our tests on 54 other crystals with direct gaps over 1.2 eV, it missed the refractive index measured below the gap by 3% on average."}, "notes": ["The onsets share the error of HSE06's gap. In our tests on nine magnetic oxides of copper, HSE06's gap was always wider than the measured one, by 1.4 eV on average.", "Coordinates of k are in the reciprocal axes of the conventional cell.", "The remaining notes are on the crystal's structure and ground state.", "r²SCAN can choose the wrong magnetic order, or give one to a crystal that really has none."], "caution": "Some of these results are doubtful; see the notes after them.", "values": {"refractive_index_at_long_wavelengths": 1.74, "electronic_permittivity": 3.04, "refractive_index_at_589_nm": 1.77, "refractive_index_at_589_nm_by_polarisation": {"at 46° from c": 1.69, "at 23° from a": 1.8, "along b": 1.8}, "birefringence_at_long_wavelengths": 0.103, "birefringence_at_589_nm": 0.113, "abbe_number": 42, "onset_of_direct_absorption_at_1_per_μm_eV": 4.32, "onset_above_band_gap_eV": 0.01, "onset_of_direct_absorption_at_10_per_μm_eV": 4.61, "direct_absorption_at_589_nm_per_μm": 0, "efficiency_of_an_ideal_solar_cell_0.5_μm_thick_by_direct_absorption_percent": 0.0}, "structure": {"cell": {"a": 7.107, "b": 8.422, "c": 9.572, "beta": 113.09}, "sites": [["Cu", "4e", 0.2059, 0.0624, 0.3366], ["Mg", "4e", 0.2641, 0.0683, 0.891], ["As", "4e", 0.0375, 0.7239, 0.9675], ["As", "4e", 0.4534, 0.7329, 0.2661], ["O", "4e", 0.0083, 0.0772, 0.6613], ["O", "4e", 0.068, 0.6011, 0.401], ["O", "4e", 0.1334, 0.234, 0.4506], ["O", "4e", 0.2641, 0.652, 0.1036], ["O", "4e", 0.3478, 0.2436, 0.2885], ["O", "4e", 0.3922, 0.5906, 0.8106], ["O", "4e", 0.486, 0.5935, 0.397]], "relaxed_in": "r²SCAN", "starting_structure": "a calculated one from the Materials Project"}, "ground_state": {"method": "r²SCAN", "program": "dft", "energy_above_hull_meV_per_atom": 3, "magnetic_order": "antiferromagnetic"}, "notes_on_the_results": {"notes": ["Every transition is moved up by 2.62 eV, which makes the least direct gap 4.31 eV, as in HSE06. That is also its band gap.", "The transition across r²SCAN's least direct gap, at a point near k = (0.5, 0.4, 0), is forbidden or nearly so: its Kane energy 2|p|²/m is under 0.01 eV. No transition at that point up to 3.0 eV higher has a mean Kane energy of 1 eV.", "The polarisations' onsets lie close together: their spread, from where one reaches 1 per μm to where all do, is 0.04 eV.", "Up to 11 eV, the mean ε₂, smoothed by 0.1 eV, has peaks of 1.1 at 4.7 eV, 0.76 at 5.9 eV and 2.0 at 9.5 eV.", "The shift exceeds the gap that it corrects, so the strength of the absorption near the edge is uncertain. Where that absorption is strong, the index is uncertain too, even at long wavelengths. In a magnet one shift for all transitions is crude, and those within an ion's own shell, which colour many such crystals, are missing. Local fields, which are strong in a molecule or a molecular ion, would lower the index most along its bonds, and can halve the birefringence.", "The remaining notes are on the crystal's structure and ground state.", "Without a U, the gap in r²SCAN of a compound with moments on an open d shell can be several times too narrow."]}, "run_times": {"this_property": ["HSE06 single point with band energies (44 atoms, 20 k-points, bands at 7 k-points, spin-polarised): 2.4 min on 32 vCPUs (AMD EPYC).", "r²SCAN single point with independent-particle optics (44 atoms, 72 k-points, 36-point k-mesh for the optics, 321 bands, k·p interpolation between the k-points, spin-polarised): 3.0 min on 16 vCPUs (AMD EPYC).", "r²SCAN single point with independent-particle optics (44 atoms, 72 k-points, 1 k-point for the optics, 60 empty bands, spin-polarised): 3.9 min on 16 vCPUs (AMD EPYC).", "Together these used 3.1 vCPU-hours."]}}